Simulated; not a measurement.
{"formula": "K3Sr2PtO6", "space_group": "C2/m", "property": "band gap", "method": {"name": "HSE06, without phonons or spin–orbit coupling", "program": "dft", "known_error": "In our one test on a magnet of a 4d or 5d metal HSE06's gap was about 2 eV wider than the measured one, and in 44 magnetic insulators of 3d metals it missed by 0.7 eV on average."}, "notes": ["Whether the gap is direct is judged in the zone of the magnetic cell, which is twice as large as the crystal's primitive cell and folds its bands.", "Spin–orbit coupling, which is left out, may change this gap.", "The remaining notes are on the crystal's structure and ground state.", "The magnetic orders were compared without spin–orbit coupling, which is strong on Pt, and can change which is lowest.", "r²SCAN can choose the wrong magnetic order, or give one to a crystal that really has none."], "caution": "Some of these results are doubtful; see the notes after them.", "values": {"band_gap_eV": 1.27, "gap_type": "direct", "least_direct_gap_eV": 1.27, "band_gap_with_spin_orbit_eV": null, "sizes_of_the_largest_moments_within_atomic_spheres_μB": {"Pt": 0.41, "O": 0.11}}, "structure": {"cell": {"a": 6.082, "b": 10.465, "c": 6.455, "beta": 109.03}, "sites": [["K", "2a", 0, 0, 0], ["K", "4g", 0, 0.3373, 0], ["Sr", "4h", 0, 0.1664, 0.5], ["Pt", "2d", 0, 0.5, 0.5], ["O", "4i", 0.2811, 0, 0.6915], ["O", "8j", 0.2014, 0.362, 0.6905]], "relaxed_in": "r²SCAN", "starting_structure": "a calculated one from the Alexandria database"}, "ground_state": {"method": "r²SCAN", "program": "dft", "energy_above_hull_meV_per_atom": 29, "band_gap_eV": 0.14, "band_gap_with_spin_orbit_eV": 0.16, "magnetic_order": "antiferromagnetic"}, "notes_on_the_results": {"notes": ["HSE06 can hold up moments and open a false gap in a compound of a 4d or 5d metal that is really a metal, as many ruthenates and molybdates are.", "HSE06 with spin–orbit coupling isn't set up here for magnets. The change that the coupling makes in r²SCAN would leave a gap of 1.29 eV, but what it does to this partly filled shell there needn't hold in HSE06.", "The remaining notes are on the crystal's structure and ground state.", "Spin–orbit coupling takes the ground state's largest spin moment from 0.35 to 0.13 μB."]}, "run_times": {"this_property": ["HSE06 single point with band energies, 2 runs (24 atoms, 24 k-points, spin-polarised): 47 s (bands at 8 k-points) and 1.7 min (bands at 5 k-points) on 16 vCPUs."]}}